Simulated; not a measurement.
{"formula": "Mg7Ag2In", "space_group": "P3m1", "property": "electric field gradients and quadrupole couplings", "method": {"name": "r²SCAN", "program": "dft", "known_error": "In our tests on 74 crystals, 83 quadrupole couplings of various elements lay typically 10% from the measured ones, and within 25% four times in five, though small ones can be far off."}, "notes": ["The gradients are for atoms at rest. Vzz is the tensor's principal value of largest size. A coupling is the size of eQVzz/h, for the isotope's tabulated quadrupole moment Q (Stone, IAEA, INDC(NDS)-0833, 2021). A site's number counts its element's sites in the structure's order.", "Spin–orbit coupling is left out, which can move the gradients at and beside In. In our tests it moved some heavy elements' by next to nothing, and Bi's in Bi₂Se₃ by over half."], "values": {"sites": {"Mg1": {"Vzz_1e21_V_per_m2": -0.91, "asymmetry": 0.0, "isotope": "25Mg", "quadrupole_coupling_size_MHz": 4.38, "highest_NQR_line_MHz": 1.31}, "Mg2": {"Vzz_1e21_V_per_m2": -0.11, "asymmetry": 0.0, "isotope": "25Mg", "quadrupole_coupling_size_MHz": 0.521, "highest_NQR_line_MHz": 0.156}, "Mg3": {"Vzz_1e21_V_per_m2": -0.95, "asymmetry": 0.0, "isotope": "25Mg", "quadrupole_coupling_size_MHz": 4.58, "highest_NQR_line_MHz": 1.37}, "Mg4": {"Vzz_1e21_V_per_m2": 0.7, "asymmetry": 0.0, "isotope": "25Mg", "quadrupole_coupling_size_MHz": 3.38, "highest_NQR_line_MHz": 1.01}, "Mg5": {"Vzz_1e21_V_per_m2": 0.06, "asymmetry": 0.0, "isotope": "25Mg", "quadrupole_coupling_size_MHz": 0.304, "highest_NQR_line_MHz": 0.091}, "Mg6": {"Vzz_1e21_V_per_m2": 1.72, "asymmetry": 0.0, "isotope": "25Mg", "quadrupole_coupling_size_MHz": 8.25, "highest_NQR_line_MHz": 2.48}, "Mg7": {"Vzz_1e21_V_per_m2": 0.42, "asymmetry": 0.0, "isotope": "25Mg", "quadrupole_coupling_size_MHz": 2.02, "highest_NQR_line_MHz": 0.607}, "Ag1": {"Vzz_1e21_V_per_m2": -2.19, "asymmetry": 0.0}, "Ag2": {"Vzz_1e21_V_per_m2": 1.5, "asymmetry": 0.0}, "In": {"Vzz_1e21_V_per_m2": 6.06, "asymmetry": 0.0, "Vzz_axis": "along c (towards a neighbouring Mg)", "isotope": "115In", "quadrupole_coupling_size_MHz": 113, "highest_NQR_line_MHz": 18.9}}}, "structure": {"cell": {"a": 4.736, "c": 11.53}, "sites": [["Mg", "1a", 0, 0, 0], ["Mg", "1a", 0, 0, 0.2558], ["Mg", "1a", 0, 0, 0.5318], ["Mg", "1b", "1/3", "2/3", 0.3567], ["Mg", "1b", "1/3", "2/3", 0.8515], ["Mg", "1c", "2/3", "1/3", 0.1398], ["Mg", "1c", "2/3", "1/3", 0.6951], ["Ag", "1a", 0, 0, 0.7665], ["Ag", "1b", "1/3", "2/3", 0.1061], ["In", "1c", "2/3", "1/3", 0.426]], "relaxed_in": "r²SCAN", "starting_structure": "a calculated one from the Alexandria database"}, "ground_state": {"method": "r²SCAN", "program": "dft", "energy_above_hull_meV_per_atom": 79, "magnetic_order": "none"}, "notes_on_the_results": {"notes": ["By Löwdin's projections, In's p orbital along the axis of Vzz holds 1.29 electrons, and the two across it 1.35 each on average. These counts move charge from anions to cations, so they compare only between sites with like neighbours, and to about 0.03 electron. In our tests an imbalance of under 0.2 electron followed the gradient poorly.", "At Mg1, Mg2, Mg3, Mg4, Mg5, Mg6, Mg7, Ag1 and Ag2, a coarser mesh of k-points may change the gradient by up to a quarter, or by 0.04 × 10²¹ V/m² where it is small."]}, "run_times": {"this_property": ["r²SCAN single point with electric field gradients, 2 runs (10 atoms): 11 s (1,125 k-points) and 16 s (2,023 k-points) on 16 vCPUs (AMD EPYC).", "r²SCAN single point (10 atoms, 540 k-points): 26 s on 4 vCPUs (AMD EPYC).", "Together these used 8.9 vCPU-minutes."]}}